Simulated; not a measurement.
{"molecule": "B(OH)", "what": "The cross section and rate for the ionisation of hydroxoboron by electrons, with its polarisability, in the gas", "formula": "HBO", "ligands": {"OH": "hydroxo"}, "about": "Each species is calculated as one molecule in vacuum, in its lowest form found. Molecules are chosen to fill series, and some have never been made.", "series": ["The ions of M(OH), in the gas", "The ions of BX, in the gas", "The ions of BHₙ(OH), in the gas", "The ions of BMeₙ(OH), in the gas", "The ions of BFₙ(OH), in the gas", "The ions of BClₙ(OH), in the gas", "The ions of B(OH)ₙ, in the gas"], "method": {"structure": "The lowest form found of the neutral, a singlet, from starts that the learned potential OrbMol-v2 proposed. It was relaxed in ωB97X-D3(BJ), in PySCF.", "cross_section": "The binary-encounter-Bethe (BEB) model of Kim and Rudd (Phys. Rev. A 50, 3954), a formula with no fitted constant, on the binding and kinetic energies of Hartree–Fock orbitals from PySCF 2.15.1. Those are in def2-TZVP. The level with the largest share (100%) of the orbital that ωB97X-D3(BJ)'s ion lacks is moved to ωB97M-V's vertical ionisation energy, as is any that lies above that, and the others keep Hartree–Fock's energies, which are often too deep. The rates depend strongly on those levels, so they're rougher than the peak. It's the total over all the ions that a collision gives, but leaves out excitation followed by autoionisation. Orbitals of like energies are listed together.", "on_G₀W₀'s_levels": "The same sum, on ωB97X-D3(BJ)'s orbitals in that basis, with their binding energies from PySCF's G₀W₀ (density-fitted, by analytic continuation), and with no level moved. Each estimates a band of the photoelectron spectrum, without spin–orbit coupling, though beyond about 20 eV a real band often breaks up into satellites. Levels that DFT puts deeper than 40 eV only keep DFT's energies, and are marked so. A level's make-up is Löwdin's, in the free atoms' orbitals.", "dipole_and_polarisability": "ωB97M-V without its VV10 term, in PySCF, with all electrons in x2c-TZVPPall and diffuse functions. The polarisability is the electronic part alone, from the dipole in small static fields."}, "checks_against_measurements": ["On 13 measured peak cross sections of main-group molecules (etchants, CO2 and halides of Si, Ga, Ge and Sn), BEB on Hartree–Fock's levels is off by a mean of 1.54 Å² (20.6%), and it misses the limits that were set beforehand (20% in values, 50% in their differences, and 85% of those with the right sign). Its mean signed error is -9.8%, and its largest is 3.71 Å². Its differences between related molecules are 38% off, and 10 of the 11 that are clearly not zero have the right sign. On those 13, BEB on G₀W₀'s levels is off by 22.7%, and misses the limits too. On 7 more (alcohols, oxides of nitrogen and C2H2), which are too few to judge, the two are off by 12.5% and 20.6%, or 16.1% and 19.5% with a rough value for SiMe4.", "The rates, and the cross sections away from the peak, aren't checked.", "On 240 measured photoelectron bands up to 20 eV, of 50 small closed-shell molecules with no metal (matched in order), G₀W₀ is off by a mean of 0.24 eV (1.6%) and at most 1.0 eV, which passes the limit of 3% that was set beforehand. On 58 measured first bands of closed shells, many with heavy atoms, G₀W₀ is off by a mean of 0.15 eV (1.3%) and at most 0.5 eV, which passes the limit of 3% that was set beforehand. Radicals' aren't checked.", "On 16 measured polarisabilities (of hydrides, halides, three metallocenes and OsO4), ωB97M-V is off by a mean of 0.31 Å³ (3.6%), which passes the limit of 6% that was set beforehand, as do its trends. It had no case like this one, so this counts as unchecked."], "vertical_ionisation_energy_eV": {"ωB97M-V": 9.98, "PBE0-D3(BJ)": 9.73, "r²SCAN-D4": 9.57, "B2GP-PLYP-D3(BJ)": 9.77, "CCSD(T)": 9.98}, "Hartree–Fock_orbitals_[binding_eV,kinetic_eV,electrons]": [[10.0, 25.8, 2, "moved to the ionisation energy"], [16.2, 56.7, 2], [17.4, 59.2, 2], [22.5, 54.2, 2], [38.9, 74.0, 2], [208.6, 297.1, 2], [561.2, 794.3, 2]], "BEB_cross_section_Å²": {"10 eV": 0.00348, "12 eV": 0.31, "15 eV": 0.735, "20 eV": 1.42, "30 eV": 2.5, "50 eV": 3.39, "70 eV": 3.62, "100 eV": 3.56, "200 eV": 2.89, "500 eV": 1.74, "1000 eV": 1.07}, "its_peak": {"eV": 77, "Å²": 3.63}, "BEB_rate_coefficient_for_Maxwellian_electrons_m³_per_s": {"kT = 2 eV": {"value": 1.3e-16, "with_the_methods'_highest_and_lowest_ionisation_energies": [1.3e-16, 1.7e-16]}, "kT = 3 eV": {"value": 9.6e-16, "with_the_methods'_highest_and_lowest_ionisation_energies": [9.6e-16, 1.2e-15]}, "kT = 5 eV": {"value": 5.5e-15, "with_the_methods'_highest_and_lowest_ionisation_energies": [5.5e-15, 6.3e-15]}, "kT = 10 eV": {"value": 2.6e-14, "with_the_methods'_highest_and_lowest_ionisation_energies": [2.6e-14, 2.8e-14]}}, "on_G₀W₀'s_levels": {"G₀W₀_levels_[binding_eV,kinetic_eV,electrons,make-up]": [[9.9, 27.7, 2, "67% B 2s, 23% B 2p"], [15.2, 57.2, 2, "88% O 2p"], [16.2, 60.2, 2, "84% O 2p"], [21.4, 55.1, 2, "73% O 2p"], [34.1, 74.8, 2, "70% O 2s"], [188.1, 296.4, 2, "100% B 1s", "DFT's"], [524.9, 793.7, 2, "100% O 1s", "DFT's"]], "BEB_cross_section_Å²": {"10 eV": 0.0106, "12 eV": 0.309, "15 eV": 0.723, "20 eV": 1.5, "30 eV": 2.64, "50 eV": 3.6, "70 eV": 3.84, "100 eV": 3.77, "200 eV": 3.06, "500 eV": 1.84, "1000 eV": 1.13}, "its_peak": {"eV": 77, "Å²": 3.85}, "BEB_rate_coefficient_for_Maxwellian_electrons_m³_per_s": {"kT = 2 eV": 1.4e-16, "kT = 3 eV": 9.8e-16, "kT = 5 eV": 5.7e-15, "kT = 10 eV": 2.8e-14}, "agreement": "Its first level, at 9.92 eV, is 1% below ωB97M-V's vertical ionisation energy. Its peak is 6% above that on Hartree–Fock's levels, and its rate at kT = 3 eV is 3% above theirs."}, "in_ωB97M-V": {"dipole_moment_D": 2.98, "mean_polarisability_Å³": 3.86}, "atoms_in_ωB97X-D3(BJ)_Å": "B 0.000 0.000 0.000; O -0.130 -1.167 -0.560; H 0.558 -1.843 -0.555", "run_times": ["ωB97X-D3(BJ) relaxations of a neutral species, with its vibrations, and its single points in four functionals and with spin–orbit coupling, and its ions at that structure, its Hartree–Fock orbitals and its dipole in small fields, in PySCF (3 atoms): 31 s on 4 vCPUs (AMD EPYC).", "ωB97X-D3(BJ) single points of a neutral and its cation, with the neutral's Hartree–Fock orbitals and G0W0 levels, in PySCF (3 atoms): 9 s on 4 vCPUs (AMD EPYC)."]}